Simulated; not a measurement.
{"material": "amorphous Sc₀.₆Si₀.₄O₁.₀₃N₀.₄₄ on Si", "family": "amorphous insulators on silicon, germanium and other cubic channels", "design": {"channel": "Si", "host": "Sc", "guest": "Si", "share": 0.4, "nitrogen": 0.3}, "what": "one cell of amorphous Sc₀.₆Si₀.₄O₁.₀₃N₀.₄₄", "formula": "Sc27N19O48Si18", "method": "Quenched from the melt with the learned potential PET-MAD, which also gave the vibrations, and relaxed with its cell in r²SCAN (our DFT code). The gap with vibrations is from one snapshot, so its difference from the gap at rest is noisy. A gap is at Γ. It passes over one filled level for every 20 anions, and up to as many empty ones that are spread over fewer than ten atoms. The optical permittivity is from r²SCAN in VASP.", "check_against_measurements": {"summary": "This method failed its check, against internal photoemission from one group on 12 channels and photoemission from seven groups on silicon. Between channels, a change in the insulator's conduction edge over the channel's valence edge was 0.68 eV off (root mean square), where 0.5 was allowed and predicting no change gives 0.70. A change of insulator was 0.69 eV off for electrons, against 0.64, and 0.87 for holes, against 0.92. Without silica, both were about twice as far off as predicting no change. Against internal photoemission, the conduction edges of insulators other than silica lay 0.5 eV too low on silicon, on average, and 0.5 eV too high on germanium. Barriers for holes were 0.7 eV too high on average, and Al₂O₃'s and HfO₂'s on silicon 0.9 to 2.3 eV too high. Nine of the alloy channels weren't compared, SiGe among them. The channel's gap, which the barrier for electrons subtracts, is unchecked, as are the density, the permittivity and the bonds.", "properties": {}}, "caveats": ["By our own rule, a cell is partly crystallised if its cations' strongest Bragg peak is over half a perfect crystal's. Glassy ones have 0.15 to 0.4 of it, and some lie between.", "The hybrid's gaps of these glasses can miss those of real films by about 2 eV either way. Silica's is 9.9 eV against a measured 8.9 (Afanas'ev and Stesmans, 2000)."], "quench_ps": 13.8, "partly_crystallised": false, "density_g_cm3": 3.352, "optical_permittivity_zz": 4.091, "gap_ev": {"r2scan": 3.473, "hse06": 4.523, "dielectric_dependent_pbe0": 5.234, "dielectric_dependent_pbe0_with_vibrations": 5.072}, "cations": {"Sc": {"anions_around": 5.963, "median_bond_angstrom": 2.165}, "Si": {"anions_around": 4.111, "median_bond_angstrom": 1.676}}, "largest_force_left_ev_angstrom": 0.025, "structure_from_learned_potential": {"lattice_angstrom": [[11.135, 0.0, 0.0], [0.0, 11.135, 0.0], [0.0, 0.0, 11.135]], "sites_fractional": [["Sc", 0.9279, 0.0322, 0.6707], ["N", 0.8886, 0.6406, 0.6403], ["Si", 0.3795, 0.9097, 0.0063], ["O", 0.9121, 0.8548, 0.2043], ["Si", 0.9225, 0.3693, 0.2814], ["Sc", 0.8438, 0.5758, 0.4711], ["Sc", 0.8988, 0.9149, 0.3829], ["N", 0.7839, 0.8202, 0.9832], ["O", 0.3677, 0.1666, 0.4984], ["N", 0.4024, 0.6524, 0.4097], ["O", 0.7331, 0.9856, 0.1571], ["Sc", 0.3253, 0.1745, 0.0858], ["Si", 0.7106, 0.1868, 0.8522], ["O", 0.0813, 0.6364, 0.8401], ["O", 0.4314, 0.0523, 0.9909], ["N", 0.1876, 0.8382, 0.7371], ["O", 0.5239, 0.8794, 0.0709], ["Si", 0.7915, 0.6663, 0.9866], ["O", 0.0167, 0.9453, 0.5282], ["Sc", 0.4865, 0.3042, 0.5312], ["O", 0.1536, 0.2778, 0.6647], ["O", 0.4906, 0.9487, 0.7583], ["Sc", 0.8383, 0.4722, 0.7554], ["Sc", 0.7161, 0.3589, 0.0457], ["N", 0.2323, 0.4591, 0.8612], ["O", 0.6578, 0.6117, 0.3925], ["O", 0.7876, 0.0793, 0.7793], ["O", 0.258, 0.9373, 0.4582], ["O", 0.7408, 0.332, 0.8432], ["O", 0.424, 0.4856, 0.5966], ["Sc", 0.1036, 0.9232, 0.1533], ["Si", 0.1982, 0.5171, 0.1401], ["O", 0.5871, 0.1629, 0.7715], ["O", 0.4057, 0.2885, 0.9272], ["O", 0.9118, 0.8517, 0.7495], ["Sc", 0.3023, 0.7307, 0.2557], ["Sc", 0.9399, 0.9294, 0.9247], ["O", 0.6889, 0.7648, 0.2012], ["Si", 0.7022, 0.0978, 0.4037], ["N", 0.9842, 0.4065, 0.8391], ["N", 0.6396, 0.4012, 0.2152], ["N", 0.4799, 0.8643, 0.3056], ["Si", 0.8167, 0.7421, 0.7233], ["Sc", 0.5066, 0.5299, 0.3186], ["O", 0.2535, 0.6437, 0.0898], ["N", 0.2774, 0.0656, 0.709], ["Sc", 0.2645, 0.3166, 0.3031], ["Sc", 0.2673, 0.4295, 0.6774], ["Sc", 0.9916, 0.6732, 0.2466], ["Si", 0.3702, 0.6209, 0.5537], ["O", 0.8633, 0.3126, 0.4102], ["Sc", 0.071, 0.2425, 0.8275], ["N", 0.5871, 0.1308, 0.3045], ["O", 0.0583, 0.3126, 0.3058], ["Si", 0.7854, 0.8542, 0.13], ["Sc", 0.5424, 0.7751, 0.4587], ["Sc", 0.6268, 0.0109, 0.6496], ["O", 0.1484, 0.1379, 0.5038], ["Sc", 0.5848, 0.07, 0.1041], ["O", 0.0221, 0.4833, 0.4944], ["N", 0.7114, 0.17, 0.0054], ["O", 0.487, 0.6563, 0.1809], ["O", 0.079, 0.504, 0.0491], ["O", 0.3887, 0.7897, 0.9185], ["N", 0.2809, 0.3874, 0.1171], ["N", 0.6702, 0.1976, 0.523], ["O", 0.8678, 0.3097, 0.1569], ["O", 0.2448, 0.9652, 0.929], ["N", 0.1756, 0.5444, 0.293], ["O", 0.4989, 0.9569, 0.526], ["N", 0.2129, 0.6018, 0.5676], ["O", 0.2939, 0.1414, 0.2547], ["O", 0.8322, 0.0958, 0.333], ["O", 0.0633, 0.0083, 0.3183], ["Sc", 0.4161, 0.0285, 0.3721], ["N", 0.8907, 0.5149, 0.2934], ["Si", 0.0859, 0.5003, 0.8992], ["Si", 0.1576, 0.5175, 0.4452], ["Si", 0.1284, 0.0025, 0.4469], ["O", 0.9094, 0.2141, 0.6048], ["O", 0.7936, 0.6419, 0.8396], ["Si", 0.5487, 0.2829, 0.2584], ["Si", 0.5404, 0.7917, 0.1896], ["O", 0.4917, 0.2299, 0.1321], ["O", 0.7334, 0.969, 0.4828], ["O", 0.1331, 0.786, 0.2662], ["O", 0.6866, 0.8072, 0.6958], ["O", 0.0611, 0.8269, 0.0019], ["O", 0.7729, 0.4172, 0.5926], ["O", 0.193, 0.2358, 0.9584], ["Sc", 0.5224, 0.7793, 0.7877], ["Sc", 0.8541, 0.1264, 0.146], ["O", 0.2945, 0.8879, 0.1259], ["N", 0.4374, 0.7327, 0.634], ["Si", 0.1806, 0.9802, 0.7944], ["N", 0.045, 0.0531, 0.8033], ["Sc", 0.4186, 0.1423, 0.8187], ["O", 0.8822, 0.6425, 0.0981], ["Sc", 0.0439, 0.2966, 0.4942], ["Sc", 0.0735, 0.7088, 0.6694], ["Si", 0.284, 0.3599, 0.9619], ["Sc", 0.3446, 0.9006, 0.626], ["N", 0.4496, 0.3516, 0.3557], ["O", 0.3707, 0.274, 0.6796], ["O", 0.6997, 0.5543, 0.0224], ["O", 0.9808, 0.0452, 0.0615], ["Sc", 0.2024, 0.751, 0.9264], ["Si", 0.7941, 0.2836, 0.5389], ["O", 0.9069, 0.7337, 0.3999], ["Si", 0.2639, 0.1789, 0.6083], ["Sc", 0.7351, 0.5686, 0.2145], ["O", 0.2214, 0.383, 0.4728]]}, "structure_after_r2scan": {"lattice_angstrom": [[11.199, 0.224, -0.284], [0.224, 11.075, 0.081], [-0.284, 0.081, 11.01]], "sites_fractional": [["Sc", 0.9192, 0.0338, 0.6572], ["N", 0.8879, 0.6417, 0.6372], ["Si", 0.3738, 0.9082, 0.0114], ["O", 0.9144, 0.8509, 0.1959], ["Si", 0.9196, 0.3704, 0.276], ["Sc", 0.8474, 0.5779, 0.4674], ["Sc", 0.9055, 0.9123, 0.3781], ["N", 0.7674, 0.8228, 0.9742], ["O", 0.3701, 0.1628, 0.5031], ["N", 0.4086, 0.6503, 0.4182], ["O", 0.7346, 0.9865, 0.1552], ["Sc", 0.3203, 0.1781, 0.0903], ["Si", 0.7087, 0.187, 0.8496], ["O", 0.0758, 0.6444, 0.8294], ["O", 0.4201, 0.0526, 0.9948], ["N", 0.188, 0.8364, 0.7322], ["O", 0.52, 0.8804, 0.0809], ["Si", 0.7815, 0.668, 0.9793], ["O", 0.0246, 0.9461, 0.5262], ["Sc", 0.488, 0.2987, 0.5428], ["O", 0.1542, 0.2777, 0.6634], ["O", 0.4968, 0.9443, 0.7725], ["Sc", 0.8332, 0.4732, 0.7539], ["Sc", 0.6943, 0.3593, 0.0442], ["N", 0.2318, 0.4697, 0.8596], ["O", 0.6642, 0.6157, 0.3998], ["O", 0.7907, 0.0759, 0.7878], ["O", 0.2622, 0.9345, 0.4587], ["O", 0.7408, 0.3303, 0.8362], ["O", 0.4269, 0.4791, 0.606], ["Sc", 0.1008, 0.9198, 0.1468], ["Si", 0.2021, 0.5185, 0.138], ["O", 0.5859, 0.1628, 0.7628], ["O", 0.4102, 0.2941, 0.9259], ["O", 0.9025, 0.8552, 0.7401], ["Sc", 0.306, 0.732, 0.2586], ["Sc", 0.9298, 0.9375, 0.9143], ["O", 0.6961, 0.7676, 0.2048], ["Si", 0.7075, 0.1, 0.4113], ["N", 0.9869, 0.4118, 0.8336], ["N", 0.6335, 0.3989, 0.2176], ["N", 0.4878, 0.8588, 0.3182], ["Si", 0.814, 0.7429, 0.7159], ["Sc", 0.5149, 0.5269, 0.3312], ["O", 0.2642, 0.6414, 0.0941], ["N", 0.2784, 0.0624, 0.7132], ["Sc", 0.2654, 0.318, 0.3084], ["Sc", 0.2677, 0.4291, 0.6787], ["Sc", 0.9915, 0.669, 0.241], ["Si", 0.3734, 0.6181, 0.5617], ["O", 0.867, 0.3141, 0.407], ["Sc", 0.0645, 0.2414, 0.8166], ["N", 0.5868, 0.1243, 0.3092], ["O", 0.056, 0.3118, 0.3042], ["Si", 0.7829, 0.8532, 0.1236], ["Sc", 0.5487, 0.7664, 0.4767], ["Sc", 0.6281, 0.997, 0.6617], ["O", 0.1507, 0.1385, 0.4988], ["Sc", 0.5798, 0.0703, 0.107], ["O", 0.0278, 0.4876, 0.4924], ["N", 0.6981, 0.1733, 0.0041], ["O", 0.504, 0.6529, 0.1891], ["O", 0.081, 0.5202, 0.0431], ["O", 0.3895, 0.7873, 0.9244], ["N", 0.2769, 0.3822, 0.1149], ["N", 0.6759, 0.2095, 0.5188], ["O", 0.8591, 0.312, 0.1514], ["O", 0.2382, 0.9568, 0.931], ["N", 0.1778, 0.5369, 0.2915], ["O", 0.5031, 0.9509, 0.5363], ["N", 0.2169, 0.6033, 0.5656], ["O", 0.2965, 0.1412, 0.2591], ["O", 0.8314, 0.0943, 0.3359], ["O", 0.0621, 0.0059, 0.3126], ["Sc", 0.4196, 0.0264, 0.3761], ["N", 0.8855, 0.517, 0.2878], ["Si", 0.0852, 0.5084, 0.8921], ["Si", 0.1608, 0.5178, 0.4447], ["Si", 0.1313, 0.0024, 0.4442], ["O", 0.9144, 0.2215, 0.6102], ["O", 0.7899, 0.6431, 0.8329], ["Si", 0.5473, 0.2803, 0.2648], ["Si", 0.5467, 0.791, 0.2009], ["O", 0.4861, 0.2301, 0.1366], ["O", 0.7504, 0.9778, 0.502], ["O", 0.1345, 0.7795, 0.2605], ["O", 0.6791, 0.8042, 0.6854], ["O", 0.0573, 0.8285, 0.9921], ["O", 0.7763, 0.4265, 0.584], ["O", 0.1988, 0.2378, 0.9439], ["Sc", 0.5282, 0.7734, 0.8074], ["Sc", 0.8501, 0.1274, 0.147], ["O", 0.2947, 0.8878, 0.1332], ["N", 0.4399, 0.7249, 0.6499], ["Si", 0.1784, 0.9786, 0.7905], ["N", 0.0415, 0.0513, 0.7951], ["Sc", 0.422, 0.1423, 0.8223], ["O", 0.8746, 0.6412, 0.0924], ["Sc", 0.0452, 0.3, 0.4941], ["Sc", 0.0704, 0.7146, 0.6562], ["Si", 0.2857, 0.3622, 0.957], ["Sc", 0.3478, 0.8963, 0.6328], ["N", 0.4519, 0.3499, 0.3625], ["O", 0.3682, 0.2702, 0.6831], ["O", 0.6881, 0.5598, 0.0121], ["O", 0.9708, 0.0471, 0.0556], ["Sc", 0.2013, 0.7497, 0.921], ["Si", 0.7975, 0.2916, 0.5345], ["O", 0.9234, 0.7327, 0.4003], ["Si", 0.2653, 0.1773, 0.6083], ["Sc", 0.7252, 0.5708, 0.2074], ["O", 0.2245, 0.3801, 0.4776]]}, "run_times": ["r²SCAN and HSE06 on the channel's crystal in our DFT code (8 atoms): 26 s on 16 vCPUs (Intel Xeon).", "melt, quench and vibrations of the glass with PET-MAD, 6 runs (112 atoms): 1,580 to 2,376 s each on 4 vCPUs (AMD EPYC, Intel Xeon).", "r²SCAN relaxation of the glass in our DFT code, 6 runs (112 atoms): 109 to 357 s each on 16 vCPUs (AMD EPYC, Intel Xeon).", "levels of the glass in our DFT code, once with HSE06 and twice with dielectric-dependent PBE0, 6 runs (112 atoms): 243 to 431 s each on 16 vCPUs (AMD EPYC, Intel Xeon).", "melt and quench of the insulator on the channel with PET-MAD, 10 runs (231 atoms): 549 to 1,728 s each on 16 vCPUs (AMD EPYC, Intel Xeon).", "r²SCAN relaxation of the stack in our DFT code, 10 runs (231 atoms): 118 to 275 s each on 16 vCPUs (AMD EPYC, Intel Xeon)."]}